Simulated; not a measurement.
{"material": "amorphous Hf₅₂Y₂₇Si₂₁ oxide", "family": "amorphous high-κ oxides", "design": {"base": "Hf", "second": "Si", "second_percent": 21, "third": "Y", "third_percent": 27, "fourth": null, "fourth_percent": 0, "nitrogen": 0}, "nominal_atomic_percent": {"Hf": 18.15, "O": 65.1, "Si": 7.33, "Y": 9.42}, "method": "One cell of this glass, which learned potentials quenched from the melt and DFT then relaxed. One cell's values scatter about the glass's. Springs kept the hot anions from pairing. So fast a quench leaves more disorder than a real glass has, and the composition may really crystallise or unmix. VASP then calculated the cells in r²SCAN+rVV10 at one k-point, without spin. A cell counts as relaxed if no force is over 0.15 eV/Å. A learned potential proposes how the ions follow a strain or a field, and directions in which it slides are pinned. That can leave one cell's modulus a fifth too high. The moduli are Voigt's averages, an upper bound. Neighbours are counted within 1.32 times the cation's usual distance to its three nearest anions, and their means are over the cations. The mean bond length averages each kind of bond's median. The formation energy is from the elements' crystals and molecules, whose runs had their own cutoff and k-meshes, with no correction. The electrons' responses are plain r²SCAN's. The spectrum is of independent electrons on a finer mesh, with the empty bands raised by HSE06's shift. Tauc's line is fitted where α is 30,000 to 200,000 per cm, and no gap is given where it ends well below the cells' lowest transitions. The index is at 633 nm, from ε∞ in a finite field, with that spectrum's dispersion.", "check_against_measurements": {"summary": "Against measurements on dense films and bulk glasses of oxides and oxynitrides, this method's mean error, and its root-mean-square error in a change, were: density 1% low and 5% (45 cases); Young's modulus 18% low and 21% (29 cases); index 1% high and 3% (34 cases); dielectric constant κ 3% low and 37% (76 cases); Tauc gap 13% low and 23% (31 cases, and 1 with no value). Over amorphous materials of all sorts, they were 1% high and 2% for 50 bond lengths, and 1% high and 13% for 53 coordination numbers. No formation energy or thermal conductivity was compared.", "properties": {"density": {"bar": "met", "least_change_taken_as_resolved": "12%"}, "Young's modulus": {"bar": "missed, with an error in a change of 21% (23% among films), against a bar of 11% and 64% for predicting no change", "least_change_taken_as_resolved": "26%"}, "refractive index": {"bar": "missed, with an error in a change of 4.1% among films, against a bar of 3.5% and 19% for predicting no change", "least_change_taken_as_resolved": "7%"}, "dielectric constant κ": {"bar": "missed, with an error in a change of 37% (45% among films), against a bar of 15% and 90% for predicting no change", "least_change_taken_as_resolved": "57%"}, "Tauc gap": {"bar": "missed, with an error in a change of 23%, against a bar of 9% and 39% for predicting no change", "least_change_taken_as_resolved": "26%"}, "mean bond length": {"bar": "missed, with an error in a change of 2.7% among films, against a bar of 2% and 22% for predicting no change", "least_change_taken_as_resolved": "4%"}, "mean coordination number": {"bar": "missed, with an error in a change of 13% (15% among films), against a bar of 10% and 69% for predicting no change", "least_change_taken_as_resolved": "17%"}}}, "atoms_in_the_cell": {"Hf": 18, "O": 65, "Si": 7, "Y": 10}, "density_g_per_cm3": 7.109, "youngs_modulus_gpa": 142.218, "mean_coordination": 6.2, "mean_bond_length_angstrom": 2.132, "formation_energy_ev_per_atom": -3.638, "static_dielectric_constant": 15.75, "refractive_index": 1.972, "tauc_gap_ev": 5.567, "bulk_modulus_gpa": 123.067, "shear_modulus_gpa": 54.39, "electronic_dielectric_constant": 3.788, "hse06_gap_between_levels_at_gamma_ev": 5.415, "failures": [], "structure_from_the_learned_potential": {"cubic_cell_side_angstrom": 10.825, "positions_angstrom": {"Hf": [[2.448, 4.771, 7.684], [8.252, 1.763, 2.928], [7.099, 7.856, 4.65], [2.931, 1.302, 5.799], [9.62, 6.889, 0.118], [7.599, 2.966, 5.872], [8.923, 1.509, 8.313], [4.745, 1.97, 3.081], [2.619, 4.808, 3.965], [5.794, 5.215, 3.497], [5.848, 7.013, 0.752], [4.435, 9.079, 3.035], [2.511, 7.396, 0.808], [5.649, 2.294, 8.536], [9.574, 5.21, 4.048], [8.522, 8.619, 7.936], [0.554, 4.061, 10.004], [9.377, 5.319, 7.764]], "O": [[3.915, 6.056, 0.361], [5.976, 3.69, 7.034], [9.36, 1.845, 6.34], [9.685, 0.402, 9.896], [8.901, 4.709, 5.932], [9.977, 8.065, 9.325], [1.935, 0.619, 9.341], [0.57, 0.691, 1.067], [4.506, 0.737, 4.66], [4.876, 10.79, 2.125], [0.807, 6.054, 0.249], [7.949, 6.607, 8.176], [4.103, 6.157, 4.123], [0.24, 6.435, 4.729], [5.784, 4.132, 9.682], [9.297, 2.396, 0.97], [4.137, 4.011, 2.726], [6.139, 5.018, 1.513], [0.312, 9.022, 4.691], [9.535, 4.917, 9.965], [9.925, 5.607, 1.969], [7.802, 6.093, 3.822], [4.61, 1.783, 10.266], [1.967, 8.773, 10.318], [5.899, 7.455, 2.844], [7.726, 6.388, 0.171], [1.087, 3.723, 1.084], [1.781, 0.307, 4.219], [8.235, 9.213, 3.457], [10.014, 1.023, 3.517], [0.62, 4.219, 3.377], [9.762, 7.47, 6.597], [8.649, 3.44, 3.79], [9.692, 10.254, 7.571], [0.146, 2.431, 8.755], [4.232, 8.368, 1.174], [7.088, 1.353, 7.287], [7.759, 9.196, 6.086], [2.512, 4.011, 9.618], [2.705, 2.784, 4.492], [7.447, 1.064, 4.641], [2.332, 2.719, 7.329], [4.723, 10.018, 9.981], [6.049, 6.611, 5.893], [2.138, 9.203, 2.36], [4.737, 8.97, 7.458], [3.135, 1.838, 1.805], [9.657, 8.425, 1.367], [8.614, 0.059, 1.428], [2.381, 5.33, 5.822], [8.448, 3.556, 8.127], [6.457, 2.066, 1.844], [0.573, 5.222, 8.189], [5.609, 7.503, 9.558], [1.909, 6.09, 2.418], [3.851, 6.09, 7.882], [6.933, 9.617, 8.736], [1.328, 0.496, 6.94], [6.064, 3.4, 4.35], [7.028, 8.978, 0.979], [2.986, 8.851, 4.603], [4.413, 1.153, 7.253], [7.309, 1.808, 9.761], [5.491, 9.03, 4.747], [1.498, 7.991, 6.818]], "Si": [[1.693, 9.546, 3.914], [1.446, 1.59, 8.166], [8.377, 9.252, 1.851], [0.675, 5.146, 1.842], [0.311, 7.669, 5.752], [5.399, 8.991, 8.943], [9.879, 0.883, 0.578]], "Y": [[0.871, 9.428, 8.558], [5.964, 5.687, 8.003], [5.889, 10.631, 6.209], [6.312, 0.294, 0.292], [2.959, 0.046, 0.342], [1.076, 1.983, 2.812], [3.85, 7.393, 6.051], [4.067, 3.802, 0.403], [7.639, 3.956, 0.075], [9.423, 10.724, 5.3]]}}, "structure_relaxed_by_dft": {"cubic_cell_side_angstrom": 10.764, "positions_angstrom": {"Hf": [[2.458, 4.79, 7.696], [8.205, 1.739, 2.908], [7.115, 7.814, 4.618], [2.872, 1.326, 5.742], [9.551, 6.816, 0.098], [7.543, 2.963, 5.845], [8.859, 1.473, 8.263], [4.769, 2.01, 3.096], [2.525, 4.873, 3.94], [5.682, 5.304, 3.578], [5.814, 6.956, 0.767], [4.412, 9.004, 3.053], [2.493, 7.374, 0.831], [5.598, 2.269, 8.501], [9.531, 5.161, 4.023], [8.467, 8.58, 7.892], [0.52, 4.01, 9.933], [9.301, 5.295, 7.71]], "O": [[3.875, 6.009, 0.383], [5.869, 3.651, 6.994], [9.286, 1.828, 6.282], [9.656, 0.337, 9.83], [8.831, 4.693, 5.873], [9.927, 7.949, 9.221], [1.928, 0.643, 9.288], [0.618, 0.642, 1.061], [4.462, 0.764, 4.629], [4.915, 10.729, 2.156], [0.78, 5.99, 0.187], [7.846, 6.599, 8.029], [3.923, 6.375, 3.904], [0.408, 6.27, 4.764], [5.728, 4.101, 9.655], [9.316, 2.376, 0.939], [4.073, 4.064, 2.799], [6.098, 5.017, 1.584], [0.314, 8.908, 4.661], [9.438, 4.852, 9.855], [9.812, 5.519, 1.895], [7.826, 6.102, 3.761], [4.584, 1.75, 10.238], [1.942, 8.744, 10.284], [5.927, 7.44, 2.844], [7.663, 6.316, 0.123], [1.135, 3.69, 1.054], [1.712, 0.33, 4.192], [8.233, 9.166, 3.45], [9.961, 1.008, 3.481], [0.584, 4.185, 3.313], [9.676, 7.402, 6.477], [8.607, 3.42, 3.753], [9.64, 10.199, 7.513], [0.099, 2.398, 8.685], [4.222, 8.327, 1.175], [7.025, 1.332, 7.247], [7.697, 9.153, 6.071], [2.492, 3.916, 9.552], [2.614, 2.81, 4.464], [7.369, 1.05, 4.589], [2.273, 2.739, 7.254], [4.693, 9.951, 9.932], [5.954, 6.388, 5.64], [2.16, 9.097, 2.402], [4.803, 8.886, 7.413], [3.166, 1.866, 1.811], [9.643, 8.356, 1.347], [8.585, 0.052, 1.417], [2.644, 5.276, 5.823], [8.348, 3.533, 7.998], [6.451, 2.126, 1.789], [0.559, 5.181, 8.117], [5.6, 7.445, 9.529], [1.788, 6.113, 2.379], [3.831, 6.138, 7.933], [6.942, 9.579, 8.78], [1.296, 0.486, 6.892], [6.02, 3.417, 4.329], [7.013, 8.9, 0.977], [2.997, 8.949, 4.699], [4.348, 1.149, 7.228], [7.285, 1.799, 9.712], [5.472, 8.937, 4.754], [1.499, 7.902, 6.817]], "Si": [[1.688, 9.5, 3.931], [1.429, 1.594, 8.105], [8.364, 9.185, 1.836], [0.638, 5.102, 1.782], [0.342, 7.569, 5.727], [5.403, 8.929, 8.918], [9.865, 0.847, 0.566]], "Y": [[0.865, 9.385, 8.528], [5.907, 5.621, 7.988], [5.825, 10.587, 6.156], [6.291, 0.277, 0.295], [2.964, 0.074, 0.342], [1.085, 1.987, 2.786], [3.838, 7.357, 6.006], [4.006, 3.771, 0.446], [7.552, 3.918, 0.181], [9.384, 10.647, 5.259]]}}, "run_times": ["melt and quench on the learned potential PET-MAD-S 1.6 (with VASP's single points, to correct its pressure), 6 runs (98 to 103 atoms): 6,054 to 7,812 s each on 4 vCPUs (AMD EPYC).", "r²SCAN+rVV10 relaxation in VASP, 6 runs (98 to 103 atoms): 264 to 764 s each on 16 vCPUs (AMD EPYC, Intel Xeon).", "r²SCAN response to a field in VASP, 4 runs (98 to 100 atoms): 994 to 2,345 s each on 16 vCPUs (AMD EPYC, Intel Xeon).", "r²SCAN+rVV10 force constants in VASP, 4 runs (98 to 100 atoms): 741 to 1,071 s each on 16 vCPUs (AMD EPYC).", "r²SCAN+rVV10 elastic constants in VASP, 5 runs (98 to 103 atoms): 900 to 1,162 s each on 16 vCPUs (AMD EPYC, Intel Xeon).", "HSE06 levels in VASP, 4 runs (98 to 100 atoms): 114 to 282 s each on 16 vCPUs (AMD EPYC, Intel Xeon).", "r²SCAN optical spectrum in VASP, 4 runs (98 to 100 atoms): 613 to 1,107 s each on 16 vCPUs (AMD EPYC, Intel Xeon).", "r²SCAN+rVV10 elastic constants in VASP, with no result: 1,373 s on 16 vCPUs (Intel Xeon)."]}